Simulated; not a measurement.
{"formula": "CeNi4Si", "space_group": "Cmmm", "property": "Bader charges", "method": {"name": "r²SCAN, with Bader's analysis of the density", "program": "our DFT code", "known_error": "In our tests on over 100 crystals, our DFT code's and VASP's mean charges of an element differed by 0.01 e in the median, and by about 0.3 e at most, in perchlorates, where our DFT code's match a calculation with all the electrons."}, "notes": ["A Bader charge is not an oxidation state: in a salt it's usually smaller, and in an alloy it also counts how the atoms share the space.", "Our own script averages the atoms' charges, and gives any maximum of the density on a bond between two like atoms of a non-metal or metalloid to those atoms.", "Electrons between the atoms, as in an electride, count as an atom's unless the density has a maximum there.", "The remaining notes are on the crystal's structure and ground state.", "r²SCAN leaves the 4f electron of trivalent Ce at the Fermi level, which can make an insulator a metal. A partly filled 4f shell has several states in r²SCAN, and a calculation can end in one that is up to 0.1 eV per atom above the lowest."], "values": {"mean_charges_e": {"Ce": 1.45, "Ni": -0.37, "Si": 0.02}, "mean_basin_volumes_Å3": {"Ce": 17.9, "Ni": 12.5, "Si": 13.3}}, "structure": {"cell": {"a": 5.031, "b": 8.079, "c": 3.991}, "sites": [["Ce", "2a", 0, 0, 0], ["Ni", "4f", 0.25, 0.25, 0.5], ["Ni", "4i", 0, 0.3383, 0], ["Si", "2c", 0.5, 0, 0.5]], "relaxed_in": "r²SCAN", "starting_structure": "a calculated one from the Materials Project"}, "ground_state": {"method": "r²SCAN", "program": "our DFT code", "energy_above_hull_meV_per_atom": 0, "magnetic_order": "none"}, "run_times": {"this_property": ["Our DFT code, r²SCAN single point with Bader charges (6 atoms, 1,152 k-points): 48 s on 4 vCPUs (AMD EPYC)."]}}